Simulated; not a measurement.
{"formula": "Fe4Pd5", "space_group": "P6_3/mcm", "property": "relaxed structure and formation energy", "method": {"name": "r²SCAN", "program": "dft", "known_error": "On magnetic metals in our tests, it missed measured formation enthalpies by 0.08 eV per atom and volumes by 2% on average. Its competing phases and elements may have used any of our builds. Put on one zero, their energies agreed within 0.13 meV per atom in nine of ten, but about one magnetic run in fifty ended in another state."}, "notes": ["A learned potential took the relaxation's first steps, and DFT finished it. No distortion of lower symmetry was looked for, except any that an order of spins or orbitals brings, so the crystal may be unstable against one.", "The hull is built from a list of measured and predicted phases of these elements, in the same method. Most of those were relaxed by a learned potential and then loosely by DFT, which in a few left the potential's cell as it was.", "In our tests the cohesive energies of 22 transition metals missed by 0.4 eV per atom on average, and a compound carries its elements' errors in proportion.", "The states at the Fermi level are averaged over about 0.1 eV.", "A label such as Fe1 counts that element's sites, in the structure's order.", "The formation energy is relative to ferromagnetic bcc Fe and fcc Pd (ferromagnetic in r²SCAN, unlike the real metal; the moments lower that metal by about 10 meV per Pd atom).", "r²SCAN puts the magnetic metals Cr, Fe and Co too low in energy beside many of their compounds, so one that has been made can seem unstable, most of all where that element is among its competing phases. In our tests, the formation energies of CoSb, Co₂P, Zr₂Co, HfCo₂, FeGe, FeSi and Cr₃Si lay about 0.1 to 0.2 eV per atom above measured ones, but those of Pt's alloys with Cr or Fe (CrPt₃, FePt, FePt₃ and Fe₃Pt) lay about as far below.", "r²SCAN can give a metal moments that are too large, or that the real one lacks, and can choose the wrong order."], "values": {"formation_energy_eV_per_atom": -0.062, "energy_above_hull_meV_per_atom": 75, "cohesive_energy_eV_per_atom": 4.41, "band_gap_eV": 0.0, "states_at_fermi_level_per_eV_per_atom": 0.69, "unenhanced_sommerfeld_coefficient_mJ_per_K2_per_mol_of_atoms": 1.62, "density_g_per_cm3": 9.88, "volume_Å3_per_atom": 14.11, "magnetic_order": "ferromagnetic", "kind_of_order_is_decided_in_this_method": true, "net_moment_μB_per_formula_unit": 14.4, "dimensions_of_bonding": 3, "is_polar": false, "nearest_neighbours_Å": {"Fe–Pd": 2.48, "Fe–Fe": 2.61, "Pd–Pd": 2.61}, "neighbours": {"Fe1": "8 Fe (2 at 2.61 and 6 at 2.84 Å) and 6 Pd at 2.76 Å", "Fe2": "9 Pd at 2.48 to 2.81 Å and 2 Fe at 2.84 Å", "Pd1": "8 Pd (2 at 2.61 and 6 at 2.85 Å) and 6 Fe at 2.81 Å", "Pd2": "7 Fe at 2.48 to 2.76 Å and 4 Pd at 2.85 Å"}, "lowest_mixture_of_other_formulas": [{"formula": "FePd2", "space_group": "I4/mmm", "share_of_atoms": 0.733, "formation_energy_eV_per_atom": -0.161, "structure_is_from": "Alexandria"}, {"formula": "Fe3Pd", "space_group": "P4/nmm", "share_of_atoms": 0.267, "formation_energy_eV_per_atom": -0.07, "structure_is_from": "our own calculations"}], "energy_above_that_mixture_meV_per_atom": 75}, "structure": {"cell": {"a": 7.493, "c": 5.222}, "sites": [["Fe", "2b", 0, 0, 0], ["Fe", "6g", 0.3361, 0, 0.25], ["Pd", "4d", "1/3", "2/3", 0], ["Pd", "6g", 0.6751, 0, 0.25]], "relaxed_in": "r²SCAN", "before_relaxation": {"source": "a calculated one from the Alexandria database", "space_group": "P6_3/mcm", "cell": {"a": 7.509, "c": 5.285}, "sites": [["Fe", "2b", 0, 0, 0], ["Fe", "6g", 0.3303, 0, 0.25], ["Pd", "4d", "1/3", "2/3", 0], ["Pd", "6g", 0.6714, 0, 0.25]]}}, "notes_on_the_results": {"notes": ["Another structure of this formula, one from Alexandria in space group I4/mmm, lies 32 meV per atom below the crystal. That structure has a formation energy of −0.093 eV per atom and 13.9 Å³ per atom, and is listed with 9 atoms in its primitive cell. On its own mesh of k-points, that structure's gap is zero in r²SCAN."]}, "run_times": {"relaxation_and_ground_state": ["The learned potential PET-OMat, first guess at the structure, which DFT may not use (18 atoms): 9 s on 4 vCPUs (Intel Xeon).", "r²SCAN single point, 2 runs (18 atoms): 34 s (45 k-points, spin-polarised) and 47 s (216 k-points, light settings) on 4 vCPUs (Intel Xeon).", "r²SCAN single point, 13 runs (spin-polarised): from 16 s (18 atoms, 216 k-points, light settings) to 3.2 min (72 atoms, 96 k-points, light settings) on 16 vCPUs, summing to 12 min.", "r²SCAN relaxation, 4 runs (spin-polarised): from 20 s (18 atoms, 490 k-points, 4 steps) to 2.6 min (36 atoms, 105 k-points, 10 steps) on 16 vCPUs, summing to 4.5 min.", "r²SCAN single point, 2 runs (spin-polarised, light settings): 72 s (18 atoms, 216 k-points) and 2.3 min (36 atoms, 144 k-points) on 16 vCPUs.", "r²SCAN single point with band energies (18 atoms, 490 k-points, bands at 104 k-points, spin-polarised): 54 s on 16 vCPUs (Intel Xeon).", "Together these used 5.6 vCPU-hours."]}}